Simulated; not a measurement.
{"title": "H₂S(g) → SH* + H*, at two bonded surface atoms (bare Ga and bare Sb) on GaSb(110)", "sort": "dissociative adsorption", "process": "epitaxy on GaSb from the vapour, or its doping, pretreatment or contamination", "equation": "H₂S(g) → SH* + H*", "surface": "GaSb(110): unreconstructed, and the face of cleavage rather than the usual one of growth. It is clean. The site is two bonded surface atoms (Ga and Sb), which are bare. In the equation, * marks a group on the surface.", "molecules": ["hydrogen sulfide"], "series": [{"series": "dissociative adsorption, as the reaction changes (crystal: GaSb; face: (110); cover of the other sites: none; at two bonded surface atoms (bare Ga and bare Sb))", "what_changes": "the reaction", "here": "H₂S(g) → SH* + H*"}, {"series": "dissociative adsorption, as the crystal changes (reaction: H₂S(g) → SH* + H*; face: (110); cover of the other sites: none; site: two bonded surface atoms)", "what_changes": "the crystal", "here": "GaSb, at two bonded surface atoms (bare Ga and bare Sb)"}], "method": {"slab": "The slab has 5 atomic layers, and was built at the bulk's r²SCAN+rVV10 lattice constants. Its lowest layer is held, as is the underside's ending of H. The top's reconstruction and cover were chosen, and weren't tested against others. For this record DFT relaxed all but the 24 held atoms of the slab's 72 (Ga₃₀Sb₃₀H₁₂), in a periodic cell of 12.95 by 12.21 Å at 90° (1.58 nm²) that is 25 Å high.", "dft": "Plane-wave PAW DFT in our DFT code, with a cutoff of 510 eV (around which the plane waves fade out), a 2×2 mesh of k-points shifted from Γ by 0.5 and 0.5 of a step, Gaussian smearing of 0.02 eV and a dipole correction. Each gas is one molecule in a box, at the same cutoff. Structures were converged on r²SCAN+rVV10's own forces, to 0.03 eV/Å unless a doubt says otherwise, by our optimiser, in which a learned potential only chooses the next point. Each energy is then a single point with a search for lower electronic states, magnetic ones included. The values in HSE06-D3(BJ), rev-vdW-DF2, RPBE and ωB97M-V are such single points on r²SCAN+rVV10's structures, and not those methods' own minima or saddles. RPBE has no dispersion term, so can put a state that dispersion binds, as it does a large adsorbed molecule, far too high. The values on a finer k-mesh are single points on the same structures. VASP 6.6.1 repeated r²SCAN+rVV10's single points, with its own PAW datasets and a cutoff of 600 eV.", "search": "Paths were searched with the potential PET-MAD (PET-MAD-S 1.6, learned from r²SCAN without spin), with D3(BJ) added. From 2 choices of reacting atoms it relaxed 96 poses with the bonds half made, tried to climb from 16 of them to saddles, and drove the bonds from 10 other starts, and found 7 paths, repeats included. The choices were of these sorts: SH goes to the Ga atom and H to the Sb atom; SH goes to the Sb atom and H to the Ga atom. 2 of the lowest paths were then tried in DFT. The record gives one that runs downhill from the gas if there is one, and otherwise the lowest, preferring those without side reactions. Each saddle has a negative curvature in DFT, and was followed down on both sides. A lower path, or another reaction altogether, may exist. Any barrier between the gas and the path's start wasn't searched for in DFT.", "zero_point_terms": "They are harmonic, from the vibrations of 9 atoms at and around the reacting bonds, with all the others held. Each is for r²SCAN+rVV10's own states, and needn't suit a method whose value is between others.", "warnings": "The optimiser's points go through the program's interface for dynamics, which can warn of a trajectory's energy whenever the search jumps to an unrelated structure. A real change of electronic state at a given structure shows against its single point, and is then listed as a doubt."}, "known_errors": ["This sort of step missed our check against measurements. Against 3 measured activation energies of hydrides' and HCl's sticking on Si(001) and Ge(001), with zero-point terms added and the lowest of our mechanisms for each, r²SCAN+rVV10 was off by 0.33 eV on average (98% of their mean size), and too low in each. On the same structures the error was 0.26 eV (77%) in HSE06-D3(BJ), 0.21 eV (62%) in rev-vdW-DF2, 0.19 eV (57%) in RPBE. An apparent activation energy of sticking is only a rough measure of the saddle's energy from the gas.", "In 94 random steps of this kind, a second search with two to four times the tries found a path more than 0.1 eV lower, or one with no barrier, in 6, where barriers averaged 1.0 eV. Six slower ones hadn't ended, and neither search can find a mechanism that wasn't among its routes.", "On our structures, mostly of non-metals, VASP's single points repeated 133 of r²SCAN+rVV10's barriers to 0.008 eV on average (1% of their mean size), and 159 reaction energies to 0.012 eV (1%). A finer k-mesh moved such values by under 0.01 eV on average (under 1%), and by 0.17 eV at most.", "Energies are electronic ones, extrapolated to no smearing, with no zero-point, thermal or entropy terms and no spin–orbit coupling. They hold for this slab and coverage, and the slab's size wasn't varied for this case."], "reacting_bonds": {"site_and_mechanism": "SH goes to the Ga atom and H to the Sb atom", "bonds_to_form": ["S73–Ga8", "H74–Sb4"], "bonds_to_break": ["S73–H74"]}, "outcome": "One saddle was found on the path.", "values": [{"quantity": "barrier", "definition": "The energy of the saddle less that of the adsorbed complex. The path itself starts 0.09 eV above the latter, and no barrier between those two was calculated.", "eV": {"r²SCAN+rVV10": 1.05, "HSE06-D3(BJ)": 1.13, "rev-vdW-DF2": 1.04, "RPBE": 1.04, "ωB97M-V": 1.28, "r²SCAN+rVV10 on a finer k-mesh": 1.05, "r²SCAN+rVV10 in VASP": 1.07}, "agreement": "The slab's 4 methods with dispersion span 0.24 eV, or 23% of r²SCAN+rVV10's value.", "zero_point_term_to_add_eV": {"r²SCAN+rVV10": -0.1}}, {"quantity": "saddle's energy from the gas", "definition": "The energy of the saddle less that of the reactants apart. It's negative where the saddle lies below the gas's level.", "eV": {"r²SCAN+rVV10": 0.28, "HSE06-D3(BJ)": 0.24, "rev-vdW-DF2": 0.38, "RPBE": 0.83, "ωB97M-V": 0.56, "r²SCAN+rVV10 on a finer k-mesh": 0.27, "r²SCAN+rVV10 in VASP": 0.29}, "agreement": "The slab's 4 methods with dispersion agree on the sign, and span 0.32 eV, or 114% of r²SCAN+rVV10's value. RPBE, without dispersion, has the same sign as r²SCAN+rVV10.", "zero_point_term_to_add_eV": {"r²SCAN+rVV10": -0.03}}, {"quantity": "reverse barrier", "definition": "The energy of the saddle less that of the path's end.", "eV": {"r²SCAN+rVV10": 1.05, "HSE06-D3(BJ)": 1.12, "rev-vdW-DF2": 0.99, "RPBE": 1.03, "ωB97M-V": 1.35, "r²SCAN+rVV10 on a finer k-mesh": 1.04, "r²SCAN+rVV10 in VASP": 1.04}, "agreement": "The slab's 4 methods with dispersion span 0.36 eV, or 34% of r²SCAN+rVV10's value.", "zero_point_term_to_add_eV": {"r²SCAN+rVV10": -0.05}}, {"quantity": "adsorption energy", "definition": "The energy of the adsorbed complex less that of the reactants apart. It's negative where the gas binds, before it reacts. Only places near the reacting sites were searched.", "eV": {"r²SCAN+rVV10": -0.78, "HSE06-D3(BJ)": -0.89, "rev-vdW-DF2": -0.66, "RPBE": -0.2, "ωB97M-V": -0.72, "r²SCAN+rVV10 on a finer k-mesh": -0.78, "r²SCAN+rVV10 in VASP": -0.78}, "agreement": "The slab's 4 methods with dispersion agree on the sign, and span 0.23 eV, or 29% of r²SCAN+rVV10's value. RPBE, without dispersion, has the same sign as r²SCAN+rVV10.", "zero_point_term_to_add_eV": {"r²SCAN+rVV10": 0.07}}, {"quantity": "reaction energy", "definition": "The energy of the path's end less that of the reactants apart. It's negative where the step releases energy. The product is the minimum in which this path ends, and may not be the lowest.", "eV": {"r²SCAN+rVV10": -0.77, "HSE06-D3(BJ)": -0.88, "rev-vdW-DF2": -0.61, "RPBE": -0.2, "ωB97M-V": -0.79, "r²SCAN+rVV10 on a finer k-mesh": -0.77, "r²SCAN+rVV10 in VASP": -0.75}, "agreement": "The slab's 4 methods with dispersion agree on the sign, and span 0.27 eV, or 35% of r²SCAN+rVV10's value. RPBE, without dispersion, has the same sign as r²SCAN+rVV10.", "zero_point_term_to_add_eV": {"r²SCAN+rVV10": 0.02}}], "rate_constants": {"about": "log₁₀ of rates in s⁻¹ over one saddle at one site, by harmonic transition-state theory. Each takes its method's energies, and r²SCAN+rVV10's quantum vibrations of the atoms that the zero-point terms cover, with those under 50 cm⁻¹ raised to that. The spread is that of the methods with dispersion. It isn't the whole error, since tunnelling, other paths, anharmonic motion and the other atoms' entropy are left out. None is given where a barrier is too low for the theory, or from a molecule that the method binds by under 3kT. They haven't been checked against measurements, and aren't rates of growth or etching.", "tables": [{"of": "From the gas over the saddle. It's for a free site and an ideal gas at 1 Torr, and holds while adsorbed molecules mostly desorb again. None is given where they would mostly fill the site.", "rates": [{"celsius": 400, "log10_per_second": {"r²SCAN+rVV10": 0.3, "HSE06-D3(BJ)": 0.5, "rev-vdW-DF2": -0.5, "RPBE": -3.9, "ωB97M-V": -1.9}, "spread_in_decades": 2.4}, {"celsius": 550, "log10_per_second": {"r²SCAN+rVV10": 0.7, "HSE06-D3(BJ)": 0.9, "rev-vdW-DF2": 0.1, "RPBE": -2.7, "ωB97M-V": -1.0}, "spread_in_decades": 1.9}, {"celsius": 700, "log10_per_second": {"r²SCAN+rVV10": 1.0, "HSE06-D3(BJ)": 1.2, "rev-vdW-DF2": 0.5, "RPBE": -1.9, "ωB97M-V": -0.4}, "spread_in_decades": 1.6}]}, {"of": "From the adsorbed complex over the saddle. The molecule can desorb instead, so this doesn't rank gases by how readily they react.", "rates": [{"celsius": 400, "log10_per_second": {"r²SCAN+rVV10": 5.5, "HSE06-D3(BJ)": 4.9, "rev-vdW-DF2": 5.6, "RPBE": null, "ωB97M-V": 3.8}, "spread_in_decades": 1.8}, {"celsius": 550, "log10_per_second": {"r²SCAN+rVV10": 6.9, "HSE06-D3(BJ)": 6.4, "rev-vdW-DF2": 7.0, "RPBE": null, "ωB97M-V": 5.5}, "spread_in_decades": 1.5}, {"celsius": 700, "log10_per_second": {"r²SCAN+rVV10": 7.8, "HSE06-D3(BJ)": 7.4, "rev-vdW-DF2": 7.9, "RPBE": null, "ωB97M-V": 6.6}, "spread_in_decades": 1.3}]}, {"of": "Backwards from the path's end over the saddle.", "rates": [{"celsius": 400, "log10_per_second": {"r²SCAN+rVV10": 5.1, "HSE06-D3(BJ)": 4.5, "rev-vdW-DF2": 5.5, "RPBE": 5.2, "ωB97M-V": 2.8}, "spread_in_decades": 2.7}, {"celsius": 550, "log10_per_second": {"r²SCAN+rVV10": 6.4, "HSE06-D3(BJ)": 6.0, "rev-vdW-DF2": 6.8, "RPBE": 6.5, "ωB97M-V": 4.6}, "spread_in_decades": 2.2}, {"celsius": 700, "log10_per_second": {"r²SCAN+rVV10": 7.4, "HSE06-D3(BJ)": 7.0, "rev-vdW-DF2": 7.7, "RPBE": 7.5, "ωB97M-V": 5.8}, "spread_in_decades": 1.9}]}]}, "states": {"about": "All of these are r²SCAN+rVV10's, unless a key names another method. An atom's number is its place in the cell, and a bonded neighbour is any atom within about 1.3 times the sum of the covalent radii, which at a saddle can be a mere contact. Energies count from the surface before the step, with any arriving gas far away. An imaginary wavenumber is from DFT's curvature along a direction that the optimiser's model gave, so its size is a lower limit. Stiff vibrations are the harmonic ones above 1300 cm⁻¹, of the atoms around the reacting bonds alone. A slab's gap and edges are those of the whole thin slab at its k-points, surface states and underside included, so they aren't the material's own. Those points omit Γ, so they can overstate even the slab's gap, and serve only to compare states. Where a molecule has no bound empty level, its LUMO is a state of its box. The dipole is the whole cell's, and is positive where its positive end is on top.", "in_order": [{"state": "the surface before the step", "is": "a minimum", "bonded_neighbours_Å": {"Sb4": "Ga7 2.63, Ga8 2.63, Ga16 2.67", "Ga8": "Sb20 2.61, Sb5 2.63, Sb4 2.63"}, "bader_charges_e": {"Sb4": -0.29, "Ga8": 0.33}, "gap_eV": {"r²SCAN+rVV10": 1.35, "HSE06-D3(BJ)": 1.69}, "band_edges_from_the_vacuum_eV": {"r²SCAN+rVV10": {"highest_filled": -5.06, "lowest_empty": -3.72}, "HSE06-D3(BJ)": {"highest_filled": -5.2, "lowest_empty": -3.51}}, "dipole_e_Å": 0.03}, {"state": "the arriving gas", "is": "a molecule of H₂S", "lengths_Å": {"S73–H74": 1.34}, "stiff_vibrations_per_cm": [2704, 2718], "bonded_neighbours_Å": {"S73": "H74 1.34, H75 1.34", "H74": "S73 1.34"}, "bader_charges_e": {"S73": 0.05, "H74": -0.03}, "homo_lumo_gap_eV": {"r²SCAN+rVV10": 6.17, "HSE06-D3(BJ)": 6.45}}, {"state": "the adsorbed complex", "is": "a minimum off the path, the lowest that was found with the gas whole, which may lie at another site", "energy_eV": -0.78, "lengths_Å": {"S73–H74": 1.37, "S73–Ga8": 2.55, "H75–Sb11": 2.81}, "stiff_vibrations_per_cm": [2382, 2410], "bonded_neighbours_Å": {"Ga8": "S73 2.55, Sb20 2.63, Sb4 2.65, Sb5 2.66", "Sb11": "Ga2 2.62, Ga3 2.63, Ga23 2.68", "S73": "H75 1.37, H74 1.37, Ga8 2.55", "H74": "S73 1.37", "H75": "S73 1.37"}, "bader_charges_e": {"Ga8": 0.44, "Sb11": -0.36, "S73": -0.09, "H74": 0.06, "H75": 0.06, "sum over the atoms from the gas": 0.03}, "gap_eV": {"r²SCAN+rVV10": 1.37, "HSE06-D3(BJ)": 1.72}, "dipole_e_Å": 0.15}, {"state": "the path's start", "is": "a minimum", "energy_eV": -0.69, "lengths_Å": {"S73–Ga8": 2.59, "H74–Sb4": 3.45, "S73–H74": 1.35}}, {"state": "the saddle", "is": "a saddle", "energy_eV": 0.28, "lengths_Å": {"S73–Ga8": 2.38, "H74–Sb4": 1.88, "S73–H74": 1.94}, "angles_deg": {"H74–S73–Ga8": 74, "S73–H74–Sb4": 126}, "imaginary_wavenumber_per_cm": 802, "stiff_vibrations_per_cm": [2634], "bonded_neighbours_Å": {"Sb4": "H74 1.88, Ga7 2.62, Ga8 2.65, Ga16 2.66", "Ga8": "S73 2.38, Sb20 2.60, Sb5 2.64, Sb4 2.65", "S73": "H75 1.35, Ga8 2.38", "H74": "Sb4 1.88"}, "bader_charges_e": {"Sb4": -0.24, "Ga8": 0.54, "S73": -0.34, "H74": -0.02, "sum over the atoms from the gas": -0.38}, "gap_eV": {"r²SCAN+rVV10": 1.36, "HSE06-D3(BJ)": 1.72}, "dipole_e_Å": -0.06}, {"state": "the path's end", "is": "a minimum", "energy_eV": -0.77, "lengths_Å": {"S73–Ga8": 2.24, "H74–Sb4": 1.71, "S73–H74": 4.5}, "stiff_vibrations_per_cm": [1933, 2603], "bonded_neighbours_Å": {"Sb4": "H74 1.71, Ga7 2.63, Ga16 2.66, Ga8 2.75", "Ga8": "S73 2.24, Sb5 2.63, Sb20 2.65, Sb4 2.75", "S73": "H75 1.35, Ga8 2.24", "H74": "Sb4 1.71"}, "bader_charges_e": {"Sb4": 0.03, "Ga8": 0.64, "S73": -0.46, "H74": -0.28, "sum over the atoms from the gas": -0.77}, "gap_eV": {"r²SCAN+rVV10": 1.38, "HSE06-D3(BJ)": 1.73}, "dipole_e_Å": -0.15}]}, "structures": {"about": "Positions in Å of the reacting groups and the atoms that hold them, with the vacuum along +z. The slab is periodic in its plane, so two bonded atoms may be printed a cell apart. The minima and saddles are r²SCAN+rVV10's.", "the path's start": "Sb4 2.16 4.29 16.27; Sb5 6.46 4.28 16.29; Ga7 0.00 5.56 15.53; Ga8 4.32 5.74 15.74; Ga16 2.15 3.01 13.95; Sb20 4.32 7.54 13.83; S73 4.36 7.31 17.81; H74 3.41 6.63 18.49; H75 3.46 8.25 17.38", "the saddle": "Sb4 2.20 4.50 15.92; Sb5 6.45 4.28 16.28; Ga7 -0.12 5.65 15.48; Ga8 4.43 5.92 15.82; Ga16 2.14 2.81 13.87; Sb20 4.36 7.62 13.85; S73 3.91 6.54 18.05; H74 2.77 5.03 17.63; H75 2.87 7.35 17.72", "the path's end": "Sb4 2.22 4.61 15.87; Sb5 6.48 4.22 16.32; Ga7 -0.18 5.64 15.52; Ga8 4.57 6.02 16.07; Ga16 2.17 2.94 13.81; Sb20 4.34 7.51 13.89; S73 4.47 7.21 17.97; H74 2.01 3.53 17.17; H75 3.49 8.04 17.56"}, "run_times": ["relaxations with the learned potential PET-MAD and D3(BJ) (72 atoms): 19 s on 8 vCPUs (AMD EPYC).", "search for the step's paths with the learned potential PET-MAD and D3(BJ) (75 atoms): 1,539 s on 16 vCPUs (AMD EPYC).", "r²SCAN+rVV10 relaxation in our DFT code, with the learned potential PET-MAD choosing the steps, 4 runs (72 to 75 atoms): 42 to 76 s each on 16 vCPUs (AMD EPYC).", "r²SCAN+rVV10 single point in our DFT code, with a search for lower electronic states, 7 runs (72 to 75 atoms): 120 to 352 s each on 16 vCPUs (AMD EPYC, AMD EPYC 9755, Intel Xeon).", "r²SCAN+rVV10 relaxation of a molecule in our DFT code, with the learned potential PET-MAD choosing the steps (3 atoms): 16 s on 8 vCPUs (AMD EPYC).", "r²SCAN+rVV10 single point of a molecule in our DFT code, with a search for lower electronic states, 2 runs (3 atoms): 17 to 18 s each on 8 vCPUs (AMD EPYC, AMD EPYC 9755).", "r²SCAN+rVV10 search for saddles and their ends in our DFT code, with the learned potential PET-MAD choosing the steps (75 atoms): 568 s on 16 vCPUs (AMD EPYC).", "rev-vdW-DF2 single point of a molecule in our DFT code, with a search for lower electronic states (3 atoms): 11 s on 8 vCPUs (AMD EPYC).", "RPBE single point of a molecule in our DFT code, with a search for lower electronic states (3 atoms): 8 s on 8 vCPUs (AMD EPYC).", "HSE06-D3(BJ) single point of a molecule in our DFT code, with a search for lower electronic states (3 atoms): 14 s on 8 vCPUs (AMD EPYC).", "ωB97M-V single point of a molecule in our DFT code, with a search for lower electronic states (3 atoms): 28 s on 8 vCPUs (AMD EPYC).", "rev-vdW-DF2 single point in our DFT code, with a search for lower electronic states (72 atoms): 244 s on 16 vCPUs (Intel Xeon).", "RPBE single point in our DFT code, with a search for lower electronic states (72 atoms): 97 s on 16 vCPUs (Intel Xeon 6975P-C).", "HSE06-D3(BJ) single point in our DFT code, with a search for lower electronic states (72 atoms): 32 s on one H100.", "ωB97M-V single point in our DFT code, with a search for lower electronic states (72 atoms): 73 s on one H100.", "r²SCAN+rVV10 single point in our DFT code, with a search for lower electronic states (72 atoms): 431 s on 32 vCPUs (Intel Xeon).", "rev-vdW-DF2 single points on 3 structures in our DFT code, with a search for lower electronic states (75 atoms): 502 s on 16 vCPUs (Intel Xeon).", "RPBE single points on 3 structures in our DFT code, with a search for lower electronic states (75 atoms): 294 s on 16 vCPUs (AMD EPYC).", "HSE06-D3(BJ) single points on 3 structures in our DFT code, with a search for lower electronic states (75 atoms): 4,165 s on 16 vCPUs (Intel Xeon).", "ωB97M-V single points on 3 structures in our DFT code, with a search for lower electronic states (75 atoms): 10,599 s on 16 vCPUs (AMD EPYC).", "r²SCAN+rVV10 single points on 3 structures in our DFT code, with a search for lower electronic states (75 atoms): 534 s on 32 vCPUs (AMD EPYC).", "r²SCAN+rVV10 force constants by finite differences in our DFT code, 4 runs (72 to 75 atoms): 784 to 1,410 s each on 16 vCPUs (AMD EPYC, AMD EPYC 9755).", "r²SCAN+rVV10 force constants by finite differences in our DFT code (3 atoms): 31 s on 8 vCPUs (AMD EPYC)."]}